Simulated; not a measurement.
{"formula": "Ba2CoSi2O7", "space_group": "C2/c", "property": "refractive index and optical absorption", "method": {"name": "r²SCAN+U by independent particles, moved to HSE06's gap, without excitons, local fields, phonons or spin–orbit coupling", "program": "dft", "known_error": "We have no test on magnets, and in our tests on 54 other crystals with direct gaps over 1.2 eV, it missed the refractive index measured below the gap by 3% on average."}, "notes": ["In a magnet one shift for all transitions is crude, and those within an ion's own shell, which colour many such crystals, are missing.", "The onsets share the error of HSE06's gap. In our tests on 44 magnetic insulators of 3d metals, HSE06 missed the measured gap, mostly an edge of absorption, by 0.7 eV on average, and was usually too wide.", "Coordinates of k are in the reciprocal axes of the conventional cell.", "The remaining notes are on the crystal's structure and ground state.", "In our tests on oxides, the gap in r²SCAN with a U missed measured ones by 0.5 eV on average, and was about as often too wide as too narrow.", "r²SCAN+U can choose the wrong magnetic order, or give one to a crystal that really has none."], "values": {"refractive_index_at_long_wavelengths": 1.73, "electronic_permittivity": 2.98, "refractive_index_at_589_nm": 1.75, "birefringence_at_long_wavelengths": 0.009, "birefringence_at_589_nm": 0.009, "abbe_number": 52, "onset_of_direct_absorption_at_1_per_μm_eV": 4.8, "onset_above_band_gap_eV": 0.06, "onset_of_direct_absorption_at_10_per_μm_eV": 6.55, "direct_absorption_at_589_nm_per_μm": 0, "efficiency_of_an_ideal_solar_cell_0.5_μm_thick_by_direct_absorption_percent": 0.0}, "structure": {"cell": {"a": 8.469, "b": 10.742, "c": 8.485, "beta": 111.44}, "sites": [["Ba", "8f", 0.2265, 0.0419, 0.4737], ["Co", "4e", 0, 0.7423, 0.25], ["Si", "8f", 0.1135, 0.2823, 0.1378], ["O", "4e", 0, 0.3332, 0.25], ["O", "8f", 0.0272, 0.353, 0.9565], ["O", "8f", 0.1099, 0.1329, 0.1321], ["O", "8f", 0.2001, 0.1563, 0.7637]], "relaxed_in": "r²SCAN+U (U = 2.3 eV on Co)", "starting_structure": "a measured one from the Crystallography Open Database"}, "ground_state": {"method": "r²SCAN+U", "program": "dft", "energy_above_hull_meV_per_atom": 0, "magnetic_order": "antiferromagnetic"}, "notes_on_the_results": {"notes": ["Every transition is moved up by 0.83 eV, which makes the least direct gap 4.80 eV, as in HSE06. The band gap in HSE06 is 4.74 eV, and without phonons nothing is absorbed between the two.", "The transition across r²SCAN+U's least direct gap, at the zone-boundary point k = (0.5, 0.5, −0.5), is weak: its Kane energy 2|p|²/m is 0.06 eV, as a mean over polarisations. No transition at that point up to 3.0 eV higher has a mean Kane energy of 1 eV.", "Some polarisation reaches 1 per μm at 4.80 eV, and each has done so by 4.98 eV. But they don't all reach it at once until 5.80 eV.", "Up to 12 eV, the mean ε₂, smoothed, has a peak of 3.5 at 9.8 eV."]}, "run_times": {"this_property": ["HSE06 single point with band energies (24 atoms, 18 k-points, bands at 2 k-points, spin-polarised): 69 s on 16 vCPUs (AMD EPYC).", "r²SCAN+U single point with independent-particle optics, 2 runs (24 atoms, 120 k-points, spin-polarised): 2.3 min (1 k-point for the optics, 73 empty bands) and 24 min (106 empty bands) on 16 vCPUs (AMD EPYC).", "Together these used 7.3 vCPU-hours."]}}